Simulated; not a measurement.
{"formula": "CuCr2WO8", "space_group": "Cmmm", "property": "magnetic moments under pressure", "method": {"name": "r²SCAN+U (U = 1 eV on Cr and 3 eV on W), from cells of slightly less and more volume with the shape and atoms relaxed, at 0 K", "program": "dft", "known_error": "In our tests of r²SCAN on three strongly magnetic metals, the net moment's fall with pressure was within 12% of the measured one in two of them, but three times too small in YFe₂, and in 29 crystals whose d ln m/d ln V was 1 or more, another meta-GGA found no magnetic order in half, and typically differed by a factor of two in the rest."}, "notes": ["The values leave out spin–orbit coupling.", "The remaining notes are on the crystal's structure and ground state.", "r²SCAN binds monovalent Cu in oxides too weakly against divalent Cu and the metal, by about 0.1 eV for each Cu atom in our test against measurement. So it makes Cu₂O unstable against CuO and Cu, though the real one is stable.", "r²SCAN+U can choose the wrong magnetic order, or give one to a crystal that really has none."], "caution": "Some of these results are doubtful; see the notes after them.", "structure": {"cell": {"a": 6.409, "b": 6.439, "c": 5.894}, "sites": [["Cu", "2a", 0, 0, 0], ["Cr", "4l", 0, 0.5, 0.2414], ["W", "2d", 0, 0, 0.5], ["O", "4g", 0.3112, 0, 0], ["O", "4h", 0.3019, 0, 0.5], ["O", "8n", 0, 0.2005, 0.2632]], "relaxed_in": "r²SCAN+U (U = 1 eV on Cr and 3 eV on W)", "starting_structure": "a calculated one from the Alexandria database"}, "values": {"log_moment_slope_with_log_volume": 0.59, "hydrostatic_bulk_modulus_GPa": 213}, "ground_state": {"method": "r²SCAN+U", "program": "dft", "energy_above_hull_meV_per_atom": 54, "magnetic_order": "ferrimagnetic"}, "notes_on_the_results": {"notes": ["With 2% less and more volume (steps of 0.02 in ln V), and the shape and atoms relaxed, in the same magnetic order, the pressure changes by +4.49 and −4.04 GPa, which is a bulk modulus of 213 GPa. Each 1% of volume changes a by 0.42%, b by 0.37% and c by 0.21%.", "The integral of the spin density's size, which is 0.61 μB per atom, changes by −1.18% when squeezed and by +1.19% when stretched, so d ln m/d ln V is 0.59. The net moment doesn't change.", "Its elastic constants didn't settle whether the structure is mechanically stable, and these results are for it with its symmetry kept.", "The remaining notes are on the crystal's structure and ground state.", "The crystal comes out as a metal with its U, which suits insulators: a U favours moments, and an order of charges or orbitals that would open a gap can be missed."]}, "run_times": {"this_property": ["r²SCAN+U relaxation in a fixed cell, 6 runs (12 atoms, 720 k-points, spin-polarised): from 16 s to 56 s (both of those: 4 steps) on 16 vCPUs, summing to 3.5 min."]}}